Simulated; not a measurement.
{"formula": "Sc2TiCo2", "space_group": "C2/c", "property": "plasma frequency and Fermi velocity", "method": {"name": "r²SCAN", "program": "The DFT code and BoltzTraP2 26.3.1", "known_error": "In our tests on 28 metals, its plasma frequencies missed the measured ones by 13% in the median and were mostly too high, most of all in the magnets Fe and FeSn, at 1.7 and 2.6 times the measured."}, "notes": ["BoltzTraP2 interpolated the bands from 5146 irreducible k-points. The sums over the Fermi surface are at 300 K, without spin–orbit coupling. The plasma frequency is Drude's, unscreened. All electrons are taken to have one mean free path λ, which isn't calculated. Correlations that make electrons heavier are left out.", "These are the figures of the magnetic order that is given, and can change much with that order.", "The remaining notes are on the crystal's structure and ground state.", "r²SCAN puts the magnetic metals Cr, Fe and Co too low in energy beside many of their compounds, so one that has been made can seem unstable, most of all where that element is among its competing phases."], "caution": "The crystal's structure or ground state is in some doubt; see the notes after the results.", "structure": {"cell": {"a": 9.123, "b": 5.215, "c": 7.107, "beta": 102.73}, "sites": [["Sc", "8f", 0.1468, 0.136, 0.1458], ["Ti", "4e", 0, 0.6106, 0.25], ["Co", "8f", 0.1407, 0.3519, 0.4995]], "relaxed_in": "r²SCAN", "starting_structure": "a calculated one from the Alexandria database"}, "values": {"plasma_frequency_eV": 2.32, "rms_fermi_velocity_1e5_m_per_s": 1.95, "resistivity_times_mean_free_path_1e-16_ohm_m2": 19.0, "lowest_plasma_frequency_eV": 2.02, "highest_plasma_frequency_eV": 2.75, "resistivity_times_mean_free_path_along_best_axis_1e-16_ohm_m2": 14.8, "resistivity_times_mean_free_path_along_worst_axis_1e-16_ohm_m2": 23.5}, "ground_state": {"method": "r²SCAN", "program": "dft", "energy_above_hull_meV_per_atom": 120, "magnetic_order": "antiferromagnetic", "kind_of_order_is_decided_in_this_method": false}, "notes_on_the_results": {"notes": ["The plasma frequency is 2.75 eV at 13° from a, 2.13 at 13° from the normal to the ab plane and 2.02 along b, with a root mean square of 2.32. On their own k-mesh, these sums have 0.89 states per eV and atom at the Fermi level.", "The resistivity times λ is 14.8 × 10⁻¹⁶ Ω m² at 8° from a, 21.2 at 8° from the normal to the ab plane and 23.5 along b, with a harmonic mean of 19.0.", "The remaining notes are on the crystal's structure and ground state.", "The magnetic order is undecided, since the lowest states are too close to rank with confidence. DFT often gives a metal weak moments that the real one lacks, so this one's may not be real."]}, "run_times": {"this_property": ["r²SCAN single point with band energies, 18 runs (10 atoms, 576 k-points, spin-polarised): from 75 s (bands at 321 k-points) to 1.8 min (bands at 320 k-points) on 16 vCPUs (AMD EPYC), summing to 27 min.", "BoltzTraP2, band interpolation and Boltzmann transport, 3 runs (10 atoms, 16 bands): from 5 s (226 irreducible k-points) to 19 s (1,784 irreducible k-points) on 4 vCPUs (AMD EPYC), summing to 31 s.", "BoltzTraP2, band interpolation and Boltzmann transport (10 atoms, 16 bands, 5,146 irreducible k-points): 1.9 min on 32 vCPUs (AMD EPYC).", "Together these used 8.4 vCPU-hours."]}}